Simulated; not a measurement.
{"film": "amorphous Ga–Zn oxide (Ga:Zn = 2:1)", "defect": "an oxygen vacancy", "method": "Plane-wave PAW DFT in VASP 6.6.1, with the potentials In_d, Ga_d_GW, Zn, O and H, at 450 eV, in a periodic amorphous cell of about 72 metal atoms, made self-consistent at the one k-point (¼, ¼, ¼). Each run begins with a rough one in PBEsol, which in a charged cell gives a BRMIX warning, as it starts from neutral atoms. Every run is a single point at a structure that r²SCAN relaxed in our DFT code, in a cell that a learned potential had quenched. A defect's structure is a minimum from a search about one site. It needn't be the lowest there, nor its charge the stable one. The cell has one defect for about 100 O, and a uniform background cancels any charge. Its O are matched to the perfect film's by the least movement, which also names any vacant site, and a distance from the defect is from the nearest of that site and its H. r²SCAN and LAK are meta-GGAs, and HSE06 is a screened hybrid. A quadrupole coupling, as NMR sees it, is C_Q = eQV_zz/h, where V_zz is the largest principal value in size of the electric field gradient at the nucleus, with the atoms at rest and no spin. η is that tensor's asymmetry, from 0 to 1, and near 1 the sign of C_Q means little. Q is 2.85783 for ²H, −25.58 for ¹⁷O, 772 for ¹¹⁵In, 107 for ⁷¹Ga and 122 for ⁶⁷Zn, in mb (Pyykkö, Mol. Phys. 116, 1328, 2018), the last good to 8%. The cores are frozen, so their polarisation is left out. The atoms described are any H, any hydroxyl's O, the nearest metal to any H on metal and, where electrons are trapped, the nearby metal or pair of metals whose spheres gain most s electrons in r²SCAN. Beside an H, those must also match the metals that hold the electrons in our DFT code. If that leaves no O or no metal, the most changed one is added, which is that within 4 Å whose 1s level the defect moves most, up or down. In, Ga and Zn count as bonded to O within 2.65, 2.35 and 2.5 Å, and to H within 2.45, 2.2 and 2.25, and H to O within 1.3.", "film's_making": "The film is modelled by 8 cubic, periodic and stoichiometric cells of 168 atoms, with no surface and no hydrogen of their own. A learned potential cooled each from a melt, at 10 K/ps from 1,900 to 700 K, at no pressure. r²SCAN relaxed the cells to zero pressure, though a cube keeps a shear stress of about 1 GPa, and aged them: it put a vacancy (neutral, and +2) or a proton at each O, or a hydride beside each metal atom, relaxed, undid that and relaxed again, and kept any form that was over 0.04 eV lower with no O–O or metal–metal bond. A wider search can still find lower ones. A sputtered or ALD film isn't made so, and its structure may differ.", "known_errors": "Against PySCF's r²SCAN with all electrons in 11 small molecules, the gradients at In, Ga and Zn were on average 10 to 12% too small with the usual potentials, and 2 to 4% with semicore ones, which free the next s and p shells. With either they were about 4% too small at O, and 3% too large at H. In four cells of amorphous InGaZnO₄, semicore potentials raised In's by 10%, Ga's by 9% and Zn's by 4%. No value here is corrected for that. In five defects' cells with the usual potentials, a cutoff of 600 eV or four k-points moved an element's in r²SCAN by under 1% on average. No larger cell was tried, and no second code has repeated a film.", "lab_check": "Against seven measured couplings of Zn, Ga and O in crystalline oxides and hydroxides, r²SCAN's median miss was 20%, which misses our bar of 15%, LAK's 20% and HSE06's 18%. r²SCAN's were 20 to 26% too small at three Ga, 43% at the one Zn, and up to 17% too large at three O. With semicore potentials, which we tried afterwards, its median miss was 18%. We found none at In or H, or in a film.", "series": "Quadrupole couplings: oxygen vacancies in amorphous Ga–Zn oxide (Ga:Zn = 2:1)", "cell": {"name": "cell 6, site 108", "atoms_with_no_defect": "Ga48 Zn24 O96", "side_Å": 12.84, "film's_density_g/cm³": 5.08}, "charge": "0", "metals_about_the_vacant_site_in_the_perfect_film": "Ga2Zn", "atoms_within_4_Å_of_the_defect_or_described_below,_by_their_numbers_in_this_cell,_xyz_in_Å": "the vacant site: 0.00 0.00 0.00; Zn 56: 0.20 -0.69 -1.43; Ga 9: 1.36 0.99 0.00; Ga 13: -2.40 -0.27 0.15; O 166: -1.70 -1.30 -1.23; O 146: -1.73 -0.72 1.87; O 118: -2.24 1.61 -0.10; O 105: 0.71 2.40 -1.27; O 151: 1.55 2.21 1.40; Ga 43: -0.91 2.94 -0.56; O 124: 1.69 -2.00 -1.77; O 138: 3.14 0.32 -0.36; Ga 34: -0.34 -1.76 2.68; O 155: 1.06 -2.61 1.82; O 90: -0.43 -0.58 -3.57; Ga 12: 3.29 -1.11 -1.55; Zn 58: -1.73 -3.36 -1.03; Zn 48: 0.06 3.13 2.38", "nuclei": [{"nucleus": "¹⁷O of atom 138", "is": "the most changed O within 4 Å", "neighbours_(and_how_many_O_each_metal_has)": "Ga at 1.86 Å (4 O), Ga at 1.89 Å (4 O), Ga at 1.95 Å (3 O)", "from_the_defect_Å": 3.18, "in_the_perfect_film": "Ga at 1.88 Å (4 O), Ga at 1.90 Å (4 O), Ga at 1.94 Å (4 O)", "moved_from_there_Å": 0.11, "in_the_perfect_film_in_r²SCAN": {"C_Q_MHz": 5.99, "η": 0.36}, "C_Q_MHz": {"r²SCAN": 5.18, "LAK": 4.76, "HSE06": 5.38}, "η": {"r²SCAN": 0.24, "LAK": 0.28, "HSE06": 0.24}}, {"nucleus": "⁷¹Ga of atom 9", "is": "a metal with a share of the trapped electrons", "neighbours": "O at 1.87, 1.95 and 2.01 Å; nearest metal Zn at 2.49 Å", "from_the_defect_Å": 1.68, "in_the_perfect_film": "O at 1.82, 1.83, 1.90 and 1.93 Å; nearest metal Ga at 3.01 Å", "moved_from_there_Å": 0.22, "s_electrons_gained_in_r²SCAN": 0.13, "in_the_perfect_film_in_r²SCAN": {"C_Q_MHz": -20.6, "η": 0.7}, "C_Q_MHz": {"r²SCAN": -30.8, "LAK": -31.7, "HSE06": -32.6}, "η": {"r²SCAN": 0.54, "LAK": 0.53, "HSE06": 0.53}}, {"nucleus": "⁶⁷Zn of atom 56", "is": "a metal with a share of the trapped electrons", "neighbours": "O at 2.01, 2.01 and 2.23 Å; nearest metal Ga at 2.49 Å", "from_the_defect_Å": 1.6, "in_the_perfect_film": "O at 1.93, 1.95, 2.01 and 2.05 Å; nearest metal Ga at 2.93 Å", "moved_from_there_Å": 0.38, "s_electrons_gained_in_r²SCAN": 0.07, "in_the_perfect_film_in_r²SCAN": {"C_Q_MHz": 31.9, "η": 0.2}, "C_Q_MHz": {"r²SCAN": 24.6, "LAK": 25.3, "HSE06": 25.5}, "η": {"r²SCAN": 0.24, "LAK": 0.25, "HSE06": 0.27}}], "other_atoms_within_4_Å": {"columns": "the atom (and its neighbours), its distance from the defect in Å, C_Q in MHz in the perfect film in r²SCAN, the same here in r²SCAN, LAK and HSE06, and η here in r²SCAN", "rows": ["Ga 13 (4 O, was 5 O) 2.42 -6.6 6.4 6.4 6.9 0.78", "O 166 (GaZn3) 2.47 -3.21 -3.10 -2.90 -3.28 0.38", "O 146 (Ga3) 2.65 6.67 6.78 6.36 7.00 0.25", "O 118 (Ga3) 2.76 6.08 6.58 6.14 6.80 0.33", "O 105 (Ga3) 2.81 5.93 5.72 5.33 5.96 0.76", "O 151 (GaZn2) 3.04 5.34 5.58 5.19 5.70 0.53", "Ga 43 (4 O) 3.12 13.1 17.5 17.5 18.1 0.75", "O 124 (Ga2Zn) 3.16 5.43 5.11 4.77 5.29 0.62", "Ga 34 (4 O) 3.23 12.0 14.2 14.2 14.8 0.80", "O 155 (Ga2Zn) 3.35 5.37 5.16 4.87 5.28 0.91", "O 90 (Ga2Zn2) 3.64 2.11 1.72 1.62 1.84 0.34", "Ga 12 (4 O) 3.80 -6.8 -7.3 -7.3 -7.7 0.84", "Zn 58 (4 O) 3.91 -23.1 -23.9 -24.1 -25.0 0.14", "Zn 48 (4 O) 3.94 50.5 49.4 50.3 49.5 0.43"]}, "run_times": ["r²SCAN ground state, with core levels and field gradients, in VASP, 2 runs (167 to 168 atoms): 411 to 544 s each on 16 vCPUs (Intel Xeon).", "LAK ground state, with core levels and field gradients, in VASP (167 atoms): 678 s on 16 vCPUs (Intel Xeon).", "HSE06 ground state, with core levels and field gradients, in VASP (167 atoms): 3,551 s on 16 vCPUs (AMD EPYC)."]}